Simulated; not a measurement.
{"formula": "Sr2MgPd3As4", "space_group": "P-4m2", "property": "Bader charges", "method": {"name": "r²SCAN, with Bader's analysis of the density", "program": "our DFT code", "known_error": "In our tests on over 100 crystals, our DFT code's and VASP's mean charges of an element differed by 0.01 e in the median, and by about 0.3 e at most, in perchlorates, where our DFT code's match a calculation with all the electrons."}, "notes": ["Sites are numbered by element in the order of the structure's list, and are given only where an element's atoms differ by 0.05 e or more.", "A Bader charge is not an oxidation state: in a salt it's usually smaller, and in an alloy it also counts how the atoms share the space.", "Our own script averages the atoms' charges, and gives any maximum of the density on a bond between two like atoms of a non-metal or metalloid to those atoms.", "Electrons between the atoms, as in an electride, count as an atom's unless the density has a maximum there."], "structure": {"cell": {"a": 4.411, "c": 10.594}, "sites": [["Sr", "2g", 0, 0.5, 0.2616], ["Mg", "1a", 0, 0, 0], ["Pd", "1b", 0.5, 0.5, 0], ["Pd", "2g", 0, 0.5, 0.6165], ["As", "1c", 0.5, 0.5, 0.5], ["As", "1d", 0, 0, 0.5], ["As", "2g", 0, 0.5, 0.8572]], "relaxed_in": "r²SCAN", "starting_structure": "a calculated one from the Alexandria database"}, "values": {"mean_charges_e": {"Sr": 1.43, "Mg": 1.6, "Pd": -0.49, "As": -0.75}, "charges_of_unlike_sites_e": {"Pd1": -0.58, "Pd2": -0.45, "As1": -0.24, "As2": -0.24, "As3": -1.25}, "mean_basin_volumes_Å3": {"Sr": 18.7, "Mg": 6.4, "Pd": 21.2, "As": 24.7}}, "ground_state": {"method": "r²SCAN", "program": "our DFT code", "energy_above_hull_meV_per_atom": 42, "magnetic_order": "none"}, "run_times": {"this_property": ["Our DFT code, r²SCAN single point with Bader charges (10 atoms, 432 k-points): 44 s on 4 vCPUs (AMD EPYC)."]}}